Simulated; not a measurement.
{"material": "amorphous As₄₂Se₅₈", "nominal_atomic_percent": {"As": 42.0, "Se": 58.0}, "how_its_cells_were_made": "A learned potential (a NEP) cooled 6 melts of about 100 atoms (starting temperature 1200 K) at 0.7 K/ps, under 0.3 GPa, and another, PET-MAD, annealed them. VASP, in r²SCAN+rVV10 without spin, then relaxed each glass's atoms and volume at 0 K. The melts were cooled under a load, which was chosen to bring six trial glasses near their measured densities. So fast a quench leaves more disorder than a real glass has, and the composition may really crystallise or unmix.", "cell": "Number 6 of 6. One cell's values scatter about the glass's.", "atoms_in_the_cell": {"As": 42, "Se": 58}, "structure": {"method": "A learned potential's quench, last relaxed in r²SCAN+rVV10 by our DFT code.", "cubic_cell_side_angstrom": 14.263, "positions_angstrom": {"As": [[6.88, 9.23, 2.22], [4.25, 3.84, 12.01], [13.24, 2.91, 4.97], [13.62, 5.99, 11.13], [5.16, 3.92, 5.18], [0.89, 0.3, 1.8], [13.49, 7.57, 0.21], [10.55, 5.05, 3.56], [10.39, 11.39, 6.4], [7.3, 8.34, 9.69], [0.97, 10.42, 5.26], [1.95, 8.39, 12.22], [6.25, 1.03, 10.3], [7.41, 12.73, 8.16], [4.38, 13.26, 12.96], [4.97, 6.92, 7.28], [9.13, 12.01, 1.55], [5.66, 12.34, 1.73], [9.46, 7.08, 10.12], [12.21, 10.51, 1.12], [10.83, 9.18, 10.44], [9.91, 0.62, 9.5], [7.88, 7.05, 13.43], [9.7, 1.55, 2.18], [5.4, 3.76, 8.63], [0.92, 11.9, 11.18], [7.3, 6.85, 4.91], [7.4, 10.08, 5.57], [2.13, 8.25, 5.57], [3.96, 6.75, 2.73], [12.62, 2.76, 9.17], [12.85, 7.9, 4.51], [7.53, 3.18, 13.67], [12.22, 12.48, 7.71], [1.2, 11.87, 13.7], [10.07, 2.94, 6.58], [12.16, 14.12, 13.91], [2.82, 3.48, 1.08], [1.38, 1.39, 7.46], [10.5, 10.5, 2.96], [4.76, 0.27, 4.6], [2.96, 13.14, 5.79]], "Se": [[5.27, 5.96, 9.53], [2.71, 11.56, 4.02], [1.73, 6.39, 10.88], [8.16, 10.11, 0.35], [14.25, 3.7, 10.65], [11.36, 11.83, 13.52], [4.7, 12.49, 10.69], [14.0, 0.75, 9.13], [11.11, 12.78, 9.81], [8.27, 14.19, 11.1], [11.24, 8.45, 0.29], [0.48, 3.51, 6.8], [3.42, 2.26, 4.82], [4.26, 14.26, 2.28], [0.19, 9.24, 3.28], [2.27, 5.85, 1.23], [6.38, 5.26, 14.11], [2.58, 13.46, 10.27], [5.9, 11.06, 7.16], [8.43, 7.45, 2.84], [2.16, 10.0, 10.43], [11.72, 4.68, 5.78], [11.19, 2.03, 10.98], [11.97, 8.61, 8.4], [6.39, 8.25, 11.9], [1.31, 0.02, 13.7], [3.52, 11.23, 13.98], [11.72, 1.24, 5.79], [3.65, 2.69, 9.93], [7.31, 3.18, 9.99], [12.92, 6.02, 3.03], [13.25, 5.4, 13.47], [8.66, 3.31, 4.78], [8.79, 10.29, 9.76], [3.1, 8.37, 7.79], [0.83, 0.05, 5.5], [9.26, 5.69, 11.99], [6.1, 0.44, 7.87], [5.57, 8.61, 4.8], [10.46, 5.78, 8.56], [5.51, 4.9, 2.96], [11.21, 3.47, 1.94], [2.17, 3.24, 13.04], [6.58, 13.21, 13.91], [13.89, 8.9, 12.47], [7.5, 2.38, 1.71], [8.93, 13.33, 6.39], [0.6, 2.72, 1.73], [7.51, 12.77, 3.22], [11.58, 12.08, 4.43], [5.1, 8.09, 0.99], [13.41, 10.52, 8.45], [5.4, 2.1, 13.27], [10.02, 0.97, 14.12], [8.59, 8.17, 6.53], [12.75, 14.0, 1.97], [3.5, 5.3, 6.23], [0.08, 7.18, 6.3]]}}, "density": {"method": "The volume that VASP's r²SCAN+rVV10 gave after the learned potential's quench.", "known_error": "It was about 4% under the measured density in 32 chalcogenide glasses and films.", "g_per_cm3": 4.42}, "thermal_conductivity": {"method": "Calculated by the harmonic theory of Allen and Feldman, in r²SCAN+rVV10 without spin, by our plane-wave PAW DFT code. That relaxed the cell's atoms again at its volume, to 0.003 eV/Å, and found its force constants by perturbation theory, at 300 eV and Γ. They were interpolated to 4×4×4 wavevectors, with the long-ranged forces of the Born charges. A mode's diffusivity sums its couplings to the others by the heat flux, and we gave that sum's delta function a Gaussian's standard deviation of 0.38 meV, which is four spacings of the lower half of the modes. The modes have Bose–Einstein statistics, and the structure is frozen at every temperature. Anharmonicity, the long free paths of sound waves, any electrons' heat and a film's interfaces are left out.", "known_error": "It usually reads low, and it failed its check on changes. For about 35 chalcogenide glasses and films at room temperature, it gave a median of about 0.75 of the measured value, and 0.6 to 1.15 for eight in ten. Most bulk selenides read about 0.7, as did Ge₂Sb₂Te₅, the best-measured film, while one laboratory's films and two Te-rich glasses mostly read high. It followed the changes among bulk Ge–Ga–Se glasses, but among like tellurides it did worse than assuming none. Other temperatures are unchecked, and many such glasses soften or crystallise below 600 K.", "at_300_k_w_per_m_k": 0.167, "along_x_y_and_z_at_300_k_w_per_m_k": [0.145, 0.209, 0.148], "by_temperature_w_per_m_k": {"100 K": 0.148, "150 K": 0.159, "200 K": 0.163, "250 K": 0.166, "300 K": 0.167, "400 K": 0.169, "500 K": 0.17, "600 K": 0.17}}, "dielectric_response": {"method": "Perturbation theory in r²SCAN+rVV10 by our DFT code, on one shifted k-point, with the ions' part from the harmonic modes at Γ. One soft mode can dominate that part in a cell.", "known_error": "These weren't checked against measurements, and defect levels in a quenched cell's gap can inflate them. In 99 chalcogenide cells the electronic constant was a median 6% above that of a method in VASP, and the static one 9%.", "electronic_dielectric_constant": 8.28, "static_dielectric_constant": 11.5, "mean_born_charges_e": {"As": 1.65, "Se": -1.19}}, "run_times": ["r²SCAN+rVV10 relaxation, perturbation theory with a field and Allen–Feldman sums in our DFT code (100 atoms): 998 s on 16 vCPUs (AMD EPYC)."]}